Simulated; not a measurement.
{"formula": "Ti3Mn2In", "space_group": "P4/mmm", "property": "relaxed structure and formation energy", "method": {"name": "r²SCAN", "program": "dft", "known_error": "On alloys and other crystals with few anions or none in our tests, it missed measured formation enthalpies by 0.05 eV per atom and volumes by 1.5% on average. Its competing phases and elements may have used any of our builds. Put on one zero, their energies agreed within 0.13 meV per atom in nine of ten, but about one magnetic run in fifty ended in another state."}, "notes": ["A learned potential took the relaxation's first steps, and DFT finished it. No distortion of lower symmetry was looked for, except any that an order of spins or orbitals brings, so the crystal may be unstable against one.", "In our tests the cohesive energies of 22 transition metals missed by 0.4 eV per atom on average, and a compound carries its elements' errors in proportion.", "The states at the Fermi level are averaged over about 0.1 eV.", "A label such as Ti1 counts that element's sites, in the structure's order.", "Our list of phases has no other structure of this formula, so none was compared."], "structure": {"cell": {"a": 3.057, "c": 9.637}, "sites": [["Ti", "1a", 0, 0, 0], ["Ti", "2g", 0, 0, 0.2916], ["Mn", "2h", 0.5, 0.5, 0.1591], ["In", "1d", 0.5, 0.5, 0.5]], "relaxed_in": "r²SCAN", "before_relaxation": {"source": "a calculated one from the Open Quantum Materials Database", "space_group": "P4/mmm", "cell": {"a": 3.052, "c": 9.686}, "sites": [["Ti", "1a", 0, 0, 0], ["Ti", "2g", 0, 0, 0.2903], ["Mn", "2h", 0.5, 0.5, 0.1576], ["In", "1d", 0.5, 0.5, 0.5]]}}, "values": {"formation_energy_eV_per_atom": -0.17, "energy_above_hull_meV_per_atom": 46, "cohesive_energy_eV_per_atom": 3.99, "band_gap_eV": 0.0, "states_at_fermi_level_per_eV_per_atom": 0.4, "unenhanced_sommerfeld_coefficient_mJ_per_K2_per_mol_of_atoms": 0.93, "density_g_per_cm3": 6.79, "volume_Å3_per_atom": 15.01, "magnetic_order": "none", "dimensions_of_bonding": 3, "is_polar": false, "nearest_neighbours_Å": {"Ti–Mn": 2.51, "Ti–In": 2.95}, "neighbours": {"Ti1": "8 Mn at 2.65 Å and 6 Ti (2 at 2.81 and 4 at 3.06 Å)", "Ti2": "4 Mn at 2.51 Å, 5 Ti (1 at 2.81 and 4 at 3.06 Å) and 4 In at 2.95 Å", "Mn": "8 Ti (4 at 2.51 and 4 at 2.65 Å), 5 Mn (4 at 3.06 and 1 at 3.07 Å) and 1 In at 3.29 Å", "In": "8 Ti at 2.95 Å, 4 In at 3.06 Å and 2 Mn at 3.29 Å"}, "lowest_mixture_of_other_formulas": [{"formula": "Ti2MnIn", "space_group": "F-43m", "share_of_atoms": 0.667, "formation_energy_eV_per_atom": -0.263, "structure_is_from": "the Materials Project"}, {"formula": "TiMn", "space_group": "Pm-3m", "share_of_atoms": 0.333, "formation_energy_eV_per_atom": -0.124, "structure_is_by_analogy": true}], "energy_above_that_mixture_meV_per_atom": 46}, "notes_on_the_results": {"notes": ["The hull is built from a list of measured and predicted phases of these elements, in the same method. Most of those were relaxed by a learned potential and then loosely by DFT, which in a few left the potential's cell as it was. Where a further search of such a phase's structure and magnetic order ended lower and lowers the hull, that result counts.", "The formation energy is relative to ω-Ti (lower in r²SCAN than its usual form), antiferromagnetic δ-Mn (lower in r²SCAN than its usual form) and tetragonal In.", "The relaxed crystal is itself among the listed phases, one from OQMD.", "This is the lowest state found from 15 collinear starts. With the two compared states relaxed and with the full k-points, the best magnetic state is antiferromagnetic, with moments of up to 3.0 μB, and lies 17.6 meV per Mn higher."]}, "run_times": {"relaxation_and_ground_state": ["The learned potential PET-OMat, first guess at the structure, which DFT may not use (6 atoms): 7 s on 4 vCPUs (Intel Xeon).", "r²SCAN single point, 17 runs: from 8 s (6 atoms, 486 k-points, light settings) to 44 s (12 atoms, 242 k-points, spin-polarised, light settings) on 4 vCPUs (AMD EPYC), summing to 5.7 min.", "r²SCAN single point, 3 runs (12 atoms, spin-polarised): from 15 s to 19 s (both of those: 256 k-points, light settings) on 16 vCPUs (AMD EPYC), summing to 49 s.", "r²SCAN relaxation (6 atoms, 432 k-points, 6 steps): 17 s on 4 vCPUs (AMD EPYC).", "r²SCAN relaxation, 3 runs (spin-polarised): from 12 s (12 atoms, 196 k-points, 2 steps) to 36 s (12 atoms, 196 k-points, 14 steps) on 16 vCPUs (AMD EPYC), summing to 63 s.", "r²SCAN single point, 5 runs (spin-polarised, light settings): from 26 s (6 atoms, 432 k-points) to 3.2 min (12 atoms, 243 k-points) on 4 vCPUs (AMD EPYC), summing to 5.7 min.", "r²SCAN single point with band energies (6 atoms, 486 k-points, bands at 234 k-points): 19 s on 4 vCPUs (AMD EPYC).", "Together these used 78 vCPU-minutes."]}}